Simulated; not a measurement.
{"series": "Core levels of the products of the adsorption of GeH4 on metals with adsorbed O", "what_changes": "the metal, with its usual cover of O", "about": "These values are gathered from the members' own records, and the series may have further members that aren't given here. A pair of members is compared in the methods that have both. The methods disagree on it if two put it in opposite orders, each by more than any stated margin, and it's otherwise too close to tell if one is within that margin. Signs are counted likewise. A percentage is null where the mean size is within the margin. Agreement between methods doesn't show that they're right.", "quantities": [{"quantity": "Ge 3d5/2 binding energy from the Fermi level, in eV", "methods_and_checks": ["Plane-wave PAW DFT in VASP 6.6.1, as the difference of total energies with and without a core hole, corrected on a surface for the hole's periodic images. Each functional takes the same structure, which r²SCAN+rVV10 in our DFT code relaxed, mostly from a learned potential's proposal. Each element's binding energies are tied to one measured line, so the functionals' agreement on their size shows little, and it's their changes between members that test them. The runs have a frozen core, and on our test molecules r²SCAN's 2p shifts of Al, Si, P and S were on average 6 to 7% larger than all-electron PySCF's, by up to 0.6 eV, and some metals' were off by as large a share or more. A small shift whose initial- and final-state parts nearly cancel can be off by a larger one. A member with unlike atoms of an element gives the sort that its note names. Unless the quantity names an element, that atom can be of another element from one member to the next, as the one that binds comes first. Outside metals each face has its own zero, its vacuum level, so a change of binding energy between faces includes that of their potentials, and spectra wouldn't show it as it stands. Members can differ in their site and coverage, and their own records have the known errors."], "members": [{"member": "Mo(110), with half a layer of O in threefold hollows (2×1)", "note": "3d5/2 of Ge in GeH3, bonded to 3 H, and to 3 Mo of the surface; its sort is unchecked against measurements", "r²SCAN": 29.17, "RPBE": 29.28, "PBEsol": 29.23}, {"member": "Ru(0001), with a quarter layer of O in hcp hollows (2×2)", "note": "3d5/2 of Ge in GeH3, bonded to 3 H, and to 3 Ru of the surface; its sort is unchecked against measurements", "r²SCAN": 29.2, "RPBE": 29.32, "PBEsol": 29.26}, {"member": "Ir(111), with a quarter layer of O in fcc hollows (2×2)", "note": "3d5/2 of Ge in GeH2, bonded to 2 H, and to 2 Ir of the surface; its sort is unchecked against measurements", "r²SCAN": 29.01, "RPBE": 29.15, "PBEsol": 29.12}], "agreement": {"margin": 0.1, "all methods": {"on_each_member's_sign": {"agree": 3, "disagree": 0}, "on_each_pair's_order": {"agree": 2, "disagree": 0, "too_close_to_tell": 1}}, "RPBE against r²SCAN": {"on_each_member's_sign": {"agree": 3, "disagree": 0}, "on_each_pair's_order": {"agree": 2, "disagree": 0, "too_close_to_tell": 1}, "mean_difference": 0.123, "mean_absolute_difference_as_percent_of_the_mean_size": 0.4, "mean_absolute_difference_in_changes_between_members_as_percent_of_their_mean_size": 15.8}, "PBEsol against r²SCAN": {"on_each_member's_sign": {"agree": 3, "disagree": 0}, "on_each_pair's_order": {"agree": 2, "disagree": 0, "too_close_to_tell": 1}, "mean_difference": 0.0767, "mean_absolute_difference_as_percent_of_the_mean_size": 0.3, "mean_absolute_difference_in_changes_between_members_as_percent_of_their_mean_size": 26.3}}}, {"quantity": "shift from free GeH4's Ge bonded to 4 H, in eV", "methods_and_checks": ["Plane-wave PAW DFT in VASP 6.6.1, as the difference of total energies with and without a core hole, corrected on a surface for the hole's periodic images. Each functional takes the same structure, which r²SCAN+rVV10 in our DFT code relaxed, mostly from a learned potential's proposal. Each element's binding energies are tied to one measured line, so the functionals' agreement on their size shows little, and it's their changes between members that test them. The runs have a frozen core, and on our test molecules r²SCAN's 2p shifts of Al, Si, P and S were on average 6 to 7% larger than all-electron PySCF's, by up to 0.6 eV, and some metals' were off by as large a share or more. A small shift whose initial- and final-state parts nearly cancel can be off by a larger one. A member with unlike atoms of an element gives the sort that its note names. Unless the quantity names an element, that atom can be of another element from one member to the next, as the one that binds comes first. Outside metals each face has its own zero, its vacuum level, so a change of binding energy between faces includes that of their potentials, and spectra wouldn't show it as it stands. Members can differ in their site and coverage, and their own records have the known errors."], "members": [{"member": "Mo(110), with half a layer of O in threefold hollows (2×1)", "note": "3d5/2 of Ge in GeH3, bonded to 3 H, and to 3 Mo of the surface; counted from free GeH4's Ge bonded to 4 H; its sort is unchecked against measurements", "r²SCAN": -2.59, "RPBE": -2.66, "PBEsol": -2.46}, {"member": "Ru(0001), with a quarter layer of O in hcp hollows (2×2)", "note": "3d5/2 of Ge in GeH3, bonded to 3 H, and to 3 Ru of the surface; counted from free GeH4's Ge bonded to 4 H; its sort is unchecked against measurements", "r²SCAN": -2.44, "RPBE": -2.51, "PBEsol": -2.29}, {"member": "Ir(111), with a quarter layer of O in fcc hollows (2×2)", "note": "3d5/2 of Ge in GeH2, bonded to 2 H, and to 2 Ir of the surface; counted from free GeH4's Ge bonded to 4 H; its sort is unchecked against measurements", "r²SCAN": -2.13, "RPBE": -2.23, "PBEsol": -1.99}], "agreement": {"margin": 0.1, "all methods": {"on_each_member's_sign": {"agree": 3, "disagree": 0}, "on_each_pair's_order": {"agree": 3, "disagree": 0}}, "RPBE against r²SCAN": {"on_each_member's_sign": {"agree": 3, "disagree": 0}, "on_each_pair's_order": {"agree": 3, "disagree": 0}, "mean_difference": -0.08, "mean_absolute_difference_as_percent_of_the_mean_size": 3.4, "mean_absolute_difference_in_changes_between_members_as_percent_of_their_mean_size": 6.5}, "PBEsol against r²SCAN": {"on_each_member's_sign": {"agree": 3, "disagree": 0}, "on_each_pair's_order": {"agree": 3, "disagree": 0}, "mean_difference": 0.14, "mean_absolute_difference_as_percent_of_the_mean_size": 5.9, "mean_absolute_difference_in_changes_between_members_as_percent_of_their_mean_size": 4.3}}}, {"quantity": "shift from the substrate's own line, of a surface atom that the species has changed, in eV", "methods_and_checks": ["Plane-wave PAW DFT in VASP 6.6.1, as the difference of total energies with and without a core hole, corrected on a surface for the hole's periodic images. Each functional takes the same structure, which r²SCAN+rVV10 in our DFT code relaxed, mostly from a learned potential's proposal. Each element's binding energies are tied to one measured line, so the functionals' agreement on their size shows little, and it's their changes between members that test them. The runs have a frozen core, and on our test molecules r²SCAN's 2p shifts of Al, Si, P and S were on average 6 to 7% larger than all-electron PySCF's, by up to 0.6 eV, and some metals' were off by as large a share or more. A small shift whose initial- and final-state parts nearly cancel can be off by a larger one. A member with unlike atoms of an element gives the sort that its note names. Unless the quantity names an element, that atom can be of another element from one member to the next, as the one that binds comes first. Outside metals each face has its own zero, its vacuum level, so a change of binding energy between faces includes that of their potentials, and spectra wouldn't show it as it stands. Members can differ in their site and coverage, and their own records have the known errors."], "members": [{"member": "Mo(110), with half a layer of O in threefold hollows (2×1)", "note": "3d5/2 of surface Mo bonded to H, O and 10 Mo, and to Ge of the species; its sort is unchecked against measurements", "r²SCAN": 0.14, "RPBE": 0.1, "PBEsol": 0.09}, {"member": "Ru(0001), with a quarter layer of O in hcp hollows (2×2)", "note": "3d5/2 of surface Ru bonded to H, O and 9 Ru, and to Ge of the species; its sort is unchecked against measurements", "r²SCAN": 0.02, "RPBE": 0.0, "PBEsol": -0.01}, {"member": "Ir(111), with a quarter layer of O in fcc hollows (2×2)", "note": "4f7/2 of surface Ir bonded to O and 9 Ir, and to Ge of the species; its sort is unchecked against measurements", "r²SCAN": -0.01, "RPBE": -0.02, "PBEsol": -0.02}], "agreement": {"margin": 0.1, "all methods": {"on_each_member's_sign": {"agree": 0, "disagree": 0, "too_close_to_tell": 3}, "on_each_pair's_order": {"agree": 1, "disagree": 0, "too_close_to_tell": 2}}, "RPBE against r²SCAN": {"on_each_member's_sign": {"agree": 0, "disagree": 0, "too_close_to_tell": 3}, "on_each_pair's_order": {"agree": 1, "disagree": 0, "too_close_to_tell": 2}, "mean_difference": -0.0233, "mean_absolute_difference_as_percent_of_the_mean_size": null, "mean_absolute_difference_in_changes_between_members_as_percent_of_their_mean_size": 20.0}, "PBEsol against r²SCAN": {"on_each_member's_sign": {"agree": 0, "disagree": 0, "too_close_to_tell": 3}, "on_each_pair's_order": {"agree": 1, "disagree": 0, "too_close_to_tell": 2}, "mean_difference": -0.03, "mean_absolute_difference_as_percent_of_the_mean_size": null, "mean_absolute_difference_in_changes_between_members_as_percent_of_their_mean_size": 26.7}}}]}